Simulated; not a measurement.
{"formula": "WCoNi4", "space_group": "C2/m", "property": "Bader charges", "method": {"name": "r²SCAN, with Bader's analysis of the density", "program": "our DFT code", "known_error": "In our tests on over 100 crystals, our DFT code's and VASP's mean charges of an element differed by 0.01 e in the median, and by about 0.3 e at most, in perchlorates, where our DFT code's match a calculation with all the electrons."}, "notes": ["Sites are numbered by element in the order of the structure's list, and are given only where an element's atoms differ by 0.05 e or more.", "A Bader charge is not an oxidation state: in a salt it's usually smaller, and in an alloy it also counts how the atoms share the space.", "Our own script averages the atoms' charges, and gives any maximum of the density on a bond between two like atoms of a non-metal or metalloid to those atoms.", "Electrons between the atoms, as in an electride, count as an atom's unless the density has a maximum there.", "The values leave out spin–orbit coupling.", "The remaining notes are on the crystal's structure and ground state.", "r²SCAN puts the magnetic metals Cr, Fe and Co too low in energy beside many of their compounds, so one that has been made can seem unstable, most of all where that element is among its competing phases.", "r²SCAN can give a metal moments that are too large, or that the real one lacks, and can choose the wrong order."], "values": {"mean_charges_e": {"W": 0.74, "Co": 0.12, "Ni": -0.21}, "charges_of_unlike_sites_e": {"Ni1": -0.27, "Ni2": -0.16}, "mean_basin_volumes_Å3": {"W": 13.6, "Co": 10.6, "Ni": 10.9}}, "structure": {"cell": {"a": 4.374, "b": 7.51, "c": 4.38, "beta": 109.07}, "sites": [["W", "2a", 0, 0, 0], ["Co", "2d", 0, 0.5, 0.5], ["Ni", "4g", 0, 0.335, 0], ["Ni", "4h", 0, 0.1681, 0.5]], "relaxed_in": "r²SCAN", "starting_structure": "a calculated one from the Alexandria database"}, "ground_state": {"method": "r²SCAN", "program": "our DFT code", "energy_above_hull_meV_per_atom": 60, "magnetic_order": "ferromagnetic"}, "run_times": {"this_property": ["Our DFT code, r²SCAN single point with Bader charges (6 atoms, 1,452 k-points, spin-polarised): 62 s on 16 vCPUs (AMD EPYC)."]}}